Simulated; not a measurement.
{"formula": "MnO", "space_group": "Fm-3m", "property": "the optical frequencies, with the atoms that move in each", "method": {"name": "lattice dynamics at Γ, starting from the crystal as relaxed in r²SCANh", "program": "our DFT code", "run_in": "r²SCANh", "as_run": ["Our DFT code calculated the vibrations at Γ from displacements in r²SCANh, for the relaxed crystal, in its magnetic order and averaged over that order's domains."], "in_general": "The harmonic frequencies at the zone centre of the primitive cell are calculated in the ground state's own method and magnetic order, for a metal or an insulator. They leave out the longitudinal shift, anharmonicity and the rest of the zone, so they can't show that a crystal is stable. Against 15 or more crystals' measurements, r²SCAN's and HSE06's highest frequency was typically 2 or 3% off, more if soft. Our DFT code gives the force constants, or VASP the forces on displaced atoms, from which our own scripts take them. The scripts impose the crystal's symmetry and the acoustic sum rule, and find the modes."}, "structure": {"cell": {"a": 4.415}, "sites": [["Mn", "4a", 0, 0, 0], ["O", "4b", 0.5, 0.5, 0.5]], "relaxed_in": "r²SCANh", "starting_structure": "a measured one from the Crystallography Open Database"}, "values": {"lowest_optical_vibration_at_Γ_in_cm⁻¹": 255, "highest_vibration_at_Γ_without_the_longitudinal_shift_in_cm⁻¹": 255}, "notes_on_the_results": {"notes": ["Our DFT code calculated the vibrations at Γ from displacements in r²SCANh, for the relaxed crystal, in its magnetic order and averaged over that order's domains.", "Optical vibrations at Γ in cm⁻¹: 255 (×3). Its kinetic energy is 77% O and 23% Mn. In a polar crystal these are the transverse frequencies.", "Each element's frequency in cm⁻¹, if one of its atoms moved in every primitive cell, all in step, with the other atoms held, as a root mean square over sites and directions: Mn 121 and O 224. That leaves out the forces between an atom and its own copies, the nearest 3.1 Å away, so an atom that moved alone could be far faster. The root mean square of all the frequencies at Γ, with the three acoustic ones as zero, is 180 cm⁻¹."]}, "run_times": {"this_calculation": ["Our DFT code, r²SCANh finite-difference Γ-point phonons with their ground state (4 atoms, 432 k-points, spin-polarised): 2.6 min on 16 vCPUs (Intel Xeon)."]}}